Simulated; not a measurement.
{"formula": "Ca2PtSi2", "space_group": "C2/m", "property": "Bader charges", "method": {"name": "r²SCAN, with Bader's analysis of the density", "program": "our DFT code", "known_error": "In our tests on over 100 crystals, our DFT code's and VASP's mean charges of an element differed by 0.01 e in the median, and by about 0.3 e at most, in perchlorates, where our DFT code's match a calculation with all the electrons."}, "notes": ["Sites are numbered by element in the order of the structure's list, and are given only where an element's atoms differ by 0.05 e or more.", "A Bader charge is not an oxidation state: in a salt it's usually smaller, and in an alloy it also counts how the atoms share the space.", "Our own script averages the atoms' charges, and gives any maximum of the density on a bond between two like atoms of a non-metal or metalloid to those atoms.", "Electrons between the atoms, as in an electride, count as an atom's unless the density has a maximum there.", "The values leave out spin–orbit coupling."], "structure": {"cell": {"a": 10.545, "b": 4.311, "c": 10.384, "beta": 118.86}, "sites": [["Ca", "4i", 0.0042, 0, 0.324], ["Ca", "4i", 0.1918, 0, 0.11], ["Pt", "4i", 0.2707, 0, 0.6492], ["Si", "4i", 0.3545, 0, 0.4464], ["Si", "4i", 0.4926, 0, 0.1132]], "relaxed_in": "r²SCAN", "starting_structure": "a calculated one from the Open Quantum Materials Database"}, "values": {"mean_charges_e": {"Ca": 1.37, "Pt": -1.63, "Si": -0.55}, "charges_of_unlike_sites_e": {"Si1": 0.02, "Si2": -1.12}, "mean_basin_volumes_Å3": {"Ca": 13.7, "Pt": 27.5, "Si": 24.2}}, "ground_state": {"method": "r²SCAN", "program": "our DFT code", "energy_above_hull_meV_per_atom": 33, "magnetic_order": "none"}, "run_times": {"this_property": ["Our DFT code, r²SCAN single point with Bader charges (10 atoms, 480 k-points): 12 s on 16 vCPUs (AMD EPYC)."]}}